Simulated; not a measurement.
{"formula": "TlTi5Se8", "space_group": "C2/m", "property": "plasma frequency and Fermi velocity", "method": {"name": "r²SCAN", "program": "The DFT code and BoltzTraP2 26.3.1", "known_error": "In our tests on 28 metals, its plasma frequencies missed the measured ones by 13% in the median and were mostly too high, most of all in the magnets Fe and FeSn, at 1.7 and 2.6 times the measured."}, "notes": ["BoltzTraP2 interpolated the bands from 514 irreducible k-points. The sums over the Fermi surface are at 300 K, without spin–orbit coupling. The plasma frequency is Drude's, unscreened. All electrons are taken to have one mean free path λ, which isn't calculated. Correlations that make electrons heavier are left out.", "These are the figures of the magnetic order that is given, and can change much with that order.", "The remaining notes are on the crystal's structure and ground state.", "Without a U, r²SCAN can turn an insulating sulfide or selenide with moments into a metal, as r²SCAN did GaV₄S₈ in our tests, though most such metals had no gap in HSE06 either.", "r²SCAN can give a metal moments that are too large, or that the real one lacks, and can choose the wrong order."], "caution": "The crystal's structure or ground state is in some doubt; see the notes after the results.", "structure": {"cell": {"a": 18.874, "b": 3.624, "c": 9.179, "beta": 103.95}, "sites": [["Tl", "2a", 0, 0, 0], ["Ti", "2d", 0, 0.5, 0.5], ["Ti", "4i", 0.1505, 0, 0.4894], ["Ti", "4i", 0.2094, 0, 0.8519], ["Se", "4i", 0.0733, 0, 0.674], ["Se", "4i", 0.261, 0, 0.3425], ["Se", "4i", 0.3391, 0, 1.0021], ["Se", "4i", 0.4143, 0, 0.6831]], "relaxed_in": "r²SCAN", "starting_structure": "a measured one from the Crystallography Open Database"}, "values": {"plasma_frequency_eV": 1.33, "rms_fermi_velocity_1e5_m_per_s": 2.19, "resistivity_times_mean_free_path_1e-16_ohm_m2": 66.7, "lowest_plasma_frequency_eV": 0.6, "highest_plasma_frequency_eV": 2.07, "resistivity_times_mean_free_path_along_best_axis_1e-16_ohm_m2": 30.5, "resistivity_times_mean_free_path_along_worst_axis_1e-16_ohm_m2": 230, "spin_polarisation_of_current_percent": -24}, "ground_state": {"method": "r²SCAN", "program": "dft", "energy_above_hull_meV_per_atom": 0, "magnetic_order": "ferromagnetic", "kind_of_order_is_decided_in_this_method": false}, "notes_on_the_results": {"notes": ["The plasma frequency is 2.07 eV along b, 0.84 at 10° from [101] and 0.60 at 24° from c, with a root mean square of 1.33.", "The resistivity times λ is 30.5 × 10⁻¹⁶ Ω m² along b, 128 at 10° from [101] and 230 at 24° from c, with a harmonic mean of 66.7.", "The mean plasma frequency is 0.82 eV for the majority spin and 1.05 eV for the minority spin, which add in squares. In these sums the two spins have 0.20 and 0.11 states per eV and atom, with root-mean-square velocities of 1.69 and 2.88 × 10⁵ m/s. With one relaxation time, the current's spin polarisation is 24%, in favour of the minority spin.", "The remaining notes are on the crystal's structure and ground state.", "One compound that might be among its lowest competing phases, TlTi₁₂Se₁₆ (structure by analogy, space group P-1, with 29 atoms in its primitive cell), went uncalculated, so the energy above the hull may be too low.", "The magnetic order is undecided, since the lowest states are too close to rank with confidence."]}, "run_times": {"this_property": ["r²SCAN single point with band energies, 5 runs (14 atoms, 392 k-points, spin-polarised): from 38 s (bands at 74 k-points) to 98 s (bands at 514 k-points) on 16 vCPUs (AMD EPYC), summing to 6.0 min.", "BoltzTraP2, band interpolation and Boltzmann transport, 3 runs (14 atoms): from 3 s (13 bands, 74 irreducible k-points) to 5 s (14 bands, 514 irreducible k-points) on 4 vCPUs (AMD EPYC), summing to 11 s.", "Together these used 96 vCPU-minutes."]}}